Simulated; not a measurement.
{"formula": "Mg4AgZn", "space_group": "I422", "property": "phonon spectrum", "method": {"name": "harmonic phonons by finite displacements in r²SCAN", "program": "The DFT code for the forces and phonopy 4.13 for the interpolation, with our own scripts for the force constants and sums", "known_error": "In our tests on crystals that r²SCAN makes metals without moments, the entropy at 298 K was typically 2% from the measured one and at worst 13% too low (13 crystals), the highest optical frequency at Γ, without any longitudinal shift, typically 4% and at worst 14% (14), and the zone's boundary wasn't tested."}, "notes": ["The force constants are from frozen waves at 4 distinct wavevectors, on a superlattice that is at least 10 Å across. The softest waves were calculated again with more k-points.", "The electrons are smeared by 0.15 eV, which weakens any anomaly that comes from the Fermi surface.", "The sums over the modes are given whether or not the crystal survives to each temperature, and leave out anharmonicity, thermal expansion and the electrons' part.", "The k-points can move a metal's low modes far: in our tests a denser mesh raised one by half in one metal, and made a large imaginary one real in another.", "An instability that the Fermi surface causes between the calculated wavevectors could be missed, as could a weak one to a uniform strain.", "The Debye temperature is that of a Debye spectrum with the same mean frequency, and can lie far from the usual one, which rests on the sound waves.", "The dispersion's lines are in the reciprocal axes of the conventional cell, and run from Γ up to the wave that doubles the primitive cell. A point with * is interpolated, which is least sure for the lowest branches, and can make a real mode imaginary.", "Wavevectors q are in the reciprocal axes of the conventional cell. After ≡ comes the shortest equivalent one."], "values": {"has_imaginary_modes": false, "highest_frequency_cm-1": 248, "optical_frequencies_at_gamma_cm-1": [104, 104, 114, 114, 139, 156, 165, 209, 210, 211, 228, 228, 239, 239, 247], "frequencies_at_zone_boundary_cm-1": {"q = (1/2, 1/2, 0)": [32, 66, 88, 97, 98, 119, 145, 146, 150, 167, 196, 207, 212, 215, 232, 235, 237, 239], "q = (1/2, 0, 1/2)": [76, 77, 92, 94, 109, 113, 127, 150, 174, 177, 202, 205, 207, 212, 222, 228, 235, 244], "q = (0, 0, 1) ≡ (1, 0, 0)": [82, 82, 93, 107, 107, 149, 149, 159, 159, 174, 202, 205, 206, 213, 220, 220, 223, 248]}, "dispersion_cm-1": {"(ζ, 0, 0)": {"ζ = 0": [0, 0, 0, 104, 104, 114, 114, 139, 156, 165, 209, 210, 211, 228, 228, 239, 239, 247], "ζ = 1/4*": [30, 33, 51, 104, 105, 113, 114, 141, 159, 162, 207, 208, 212, 225, 230, 234, 238, 247], "ζ = 1/2*": [57, 62, 78, 105, 106, 121, 128, 146, 156, 168, 203, 205, 215, 218, 224, 230, 241, 242], "ζ = 3/4*": [76, 82, 84, 106, 107, 140, 149, 150, 151, 180, 199, 205, 208, 215, 218, 226, 231, 246], "ζ = 1": [82, 82, 93, 107, 107, 149, 149, 159, 159, 174, 202, 205, 206, 213, 220, 220, 223, 248]}, "(ζ, ζ, 0)": {"ζ = 0": [0, 0, 0, 104, 104, 114, 114, 139, 156, 165, 209, 210, 211, 228, 228, 239, 239, 247], "ζ = 1/8*": [10, 23, 42, 102, 106, 111, 116, 140, 157, 164, 207, 210, 211, 226, 229, 236, 238, 247], "ζ = 1/4*": [20, 44, 77, 97, 105, 108, 126, 143, 157, 162, 203, 210, 211, 223, 231, 234, 236, 246], "ζ = 3/8*": [28, 60, 91, 95, 100, 113, 139, 144, 153, 166, 199, 208, 210, 218, 233, 233, 235, 243], "ζ = 1/2": [32, 66, 88, 97, 98, 119, 145, 146, 150, 167, 196, 207, 212, 215, 232, 235, 237, 239]}, "(0, 0, ζ)": {"ζ = 0": [0, 0, 0, 104, 104, 114, 114, 139, 156, 165, 209, 210, 211, 228, 228, 239, 239, 247], "ζ = 1/4*": [35, 40, 71, 101, 107, 112, 121, 136, 163, 165, 209, 211, 217, 217, 219, 239, 240, 244], "ζ = 1/2*": [69, 72, 98, 101, 110, 122, 129, 138, 171, 183, 199, 201, 208, 216, 226, 234, 234, 240], "ζ = 3/4*": [85, 87, 99, 100, 100, 133, 138, 165, 178, 180, 186, 199, 206, 223, 223, 224, 224, 242], "ζ = 1": [82, 82, 93, 107, 107, 149, 149, 159, 159, 174, 202, 205, 206, 213, 220, 220, 223, 248]}}, "density_of_states": {"bin_width_cm-1": 20, "percent_of_modes": [0, 1, 3, 6, 10, 12, 6, 8, 8, 5, 17, 18, 5]}, "mean_frequency_cm-1": 162, "mean_frequency_by_element_cm-1": {"Mg": 185, "Ag": 102, "Zn": 129}, "debye_temperature_of_the_mean_frequency_K": 311, "widest_gap_cm-1": 0, "zero_point_energy_meV_per_atom": 30.2, "vibrational_free_energy_meV_per_atom": {"50 K": 30, "100 K": 26, "200 K": 7, "298 K": -24, "600 K": -159, "1000 K": -398}, "vibrational_entropy_J_per_K_mol_atoms": {"50 K": 3.4, "100 K": 11.4, "200 K": 24.8, "298 K": 34.0, "600 K": 50.9, "1000 K": 63.5}, "isochoric_heat_capacity_J_per_K_mol_atoms": {"50 K": 7.1, "100 K": 16.0, "200 K": 22.0, "298 K": 23.6, "600 K": 24.6, "1000 K": 24.8}, "isochoric_specific_heat_at_298_K_J_per_g_K": 0.523, "mean_on_site_force_constant_N_per_m": {"Mg": 53, "Ag": 80, "Zn": 74}, "rms_displacement_along_one_axis_at_298_K_Å": {"Mg": 0.126, "Ag": 0.109, "Zn": 0.112}, "rms_displacement_along_one_axis_at_0_K_Å": {"Mg": 0.066, "Ag": 0.043, "Zn": 0.049}, "rms_displacement_by_axis_at_298_K_Å": {"Mg": {"c": 0.116, "perpendicular to c": 0.131}, "Ag": {"c": 0.093, "perpendicular to c": 0.116}, "Zn": {"c": 0.093, "perpendicular to c": 0.121}}}, "structure": {"cell": {"a": 6.698, "c": 5.32}, "sites": [["Mg", "8j", 0.1623, 0.6623, 0.25], ["Ag", "2a", 0, 0, 0], ["Zn", "2b", 0, 0, 0.5]], "relaxed_in": "r²SCAN", "starting_structure": "a calculated one from the Alexandria database"}, "ground_state": {"method": "r²SCAN", "program": "dft", "energy_above_hull_meV_per_atom": 22, "magnetic_order": "none"}, "notes_on_the_results": {"notes": ["The zone's boundary is listed only where a wave doubles the cell. The softest mode there has 54% of its kinetic energy on Ag, 26% on Zn and 21% on Mg, and moves the atoms mostly perpendicular to c. Ag moves furthest.", "The spectrum has no gap wider than 6 cm⁻¹."]}, "run_times": {"this_property": ["r²SCAN single point, 22 runs: from 18 s (6 atoms, 768 k-points) to 11 min (12 atoms, 900 k-points) on 4 vCPUs, summing to 74 min.", "r²SCAN single point, 6 runs: from 12 s (6 atoms, 768 k-points) to 2.0 min (12 atoms, 384 k-points) on 16 vCPUs, summing to 5.8 min.", "r²SCAN single point, 6 runs (12 atoms): from 4 s (384 k-points) to 5 s (900 k-points) on one H100 GPU, summing to 24 s.", "phonopy, phonon spectrum and thermal properties from given force constants (6 atoms): 1 s on 4 vCPUs (AMD EPYC).", "phonopy, phonon density of states from given force constants (6 atoms): 1 s on 4 vCPUs (AMD EPYC).", "phonopy, phonon dispersion from given force constants (6 atoms): 1 s on 4 vCPUs (AMD EPYC).", "Together these used 6.5 vCPU-hours and 24 s of an H100."]}}